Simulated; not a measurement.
{"formula": "PdPt6Sb", "space_group": "P4/mmm", "property": "plasma frequency and Fermi velocity", "method": {"name": "r²SCAN", "program": "The DFT code and BoltzTraP2 26.3.1", "known_error": "In our tests on 28 metals, its plasma frequencies missed the measured ones by 13% in the median and were mostly too high, most of all in the magnets Fe and FeSn, at 1.7 and 2.6 times the measured."}, "notes": ["BoltzTraP2 interpolated the bands from 999 irreducible k-points. The sums over the Fermi surface are at 300 K, without spin–orbit coupling. The plasma frequency is Drude's, unscreened. All electrons are taken to have one mean free path λ, which isn't calculated. Correlations that make electrons heavier are left out."], "values": {"plasma_frequency_eV": 4.25, "rms_fermi_velocity_1e5_m_per_s": 3.08, "resistivity_times_mean_free_path_1e-16_ohm_m2": 9.23, "lowest_plasma_frequency_eV": 4.11, "highest_plasma_frequency_eV": 4.31, "resistivity_times_mean_free_path_along_best_axis_1e-16_ohm_m2": 9.13, "resistivity_times_mean_free_path_along_worst_axis_1e-16_ohm_m2": 9.28}, "structure": {"cell": {"a": 4.003, "c": 7.903}, "sites": [["Pd", "1a", 0, 0, 0], ["Pt", "1c", 0.5, 0.5, 0], ["Pt", "1d", 0.5, 0.5, 0.5], ["Pt", "4i", 0, 0.5, 0.2472], ["Sb", "1b", 0, 0, 0.5]], "relaxed_in": "r²SCAN", "starting_structure": "a calculated one from the Alexandria database"}, "ground_state": {"method": "r²SCAN", "program": "dft", "energy_above_hull_meV_per_atom": 68, "magnetic_order": "none"}, "notes_on_the_results": {"notes": ["The plasma frequency is 4.31 eV in the ab plane and 4.11 along c, with a root mean square of 4.25. On their own k-mesh, these sums have 1.15 states per eV and atom at the Fermi level.", "The resistivity times λ is 9.28 × 10⁻¹⁶ Ω m² in the ab plane and 9.13 along c, with a harmonic mean of 9.23."]}, "run_times": {"this_property": ["r²SCAN single point with band energies, 2 runs (8 atoms, 384 k-points): 8 s (bands at 72 k-points) and 9 s (bands at 160 k-points) on 4 vCPUs (AMD EPYC).", "r²SCAN single point with band energies, 5 runs (8 atoms, 384 k-points): from 5 s (bands at 400 k-points) to 19 s (bands at 320 k-points) on 16 vCPUs, summing to 65 s.", "BoltzTraP2, band interpolation and Boltzmann transport, 4 runs (8 atoms, 9 bands): from 5 s (72 irreducible k-points) to 10 s (999 irreducible k-points) on 4 vCPUs (AMD EPYC), summing to 26 s.", "Together these used 20 vCPU-minutes."]}}